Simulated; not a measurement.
{"property": "cleavage", "host": "TiGe2", "host_structure": "C54", "plane": "(1 0 1)", "series": ["The cleavage of C54 TiGe2", "The cleavage of C54 crystals on (1 0 1)"], "definition": "The work of separation is the energy to part the crystal at a cut, per unit area, and so is the sum of the two new faces' energies. The rigid one moves the two sides apart with no atom relaxed, and the traction is its slope with the opening. The cut is the one with the lowest relaxed work that was found in the plane's own cell, and the lowest work also counts any wider cell that was searched. Griffith's toughness is the stress intensity at which a sharp mode-I crack on this plane releases the lowest work, by anisotropic elasticity in plane strain. It is given as a range over the directions of the crack's front. It leaves out lattice trapping and plastic flow, so a ductile metal's real toughness is far higher. The z axis is the plane's normal, so a slab's upper face is (1 0 1).", "method": "r²SCAN in VASP 6.6.1 (a patched build), on 30 atoms that are 15.4 Å thick, in a cell of 5.04 × 6.14 Å, with about 12.5 Å of vacuum once they're apart. The learned potential PET-MAD ranked 13 cuts of the plane's own cell, and searched the lowest for other forms, in 144 relaxations from shakes and bursts of heat. It searched 3 doubled cells likewise, for reconstructions and stepped cuts, in 1130 more. r²SCAN then relaxed the starts that are listed, and every value and structure here is DFT's. No atom was added or removed, and a reconstruction of a longer period would be missed. Proposed forms in which a layer peels off were left out, since in a metastable crystal they begin another phase. So were clean faces on which the search's heat or hard shakes had put an atom on another element's site, or sunk one metal below another, which takes diffusion. The slab's middle, with 6 of its atoms, was held as in the crystal. The rest was relaxed on 16 k-points, and the energy is on 48 k-points, with Methfessel–Paxton smearing of 0.2 eV and, where its faces differ, a dipole correction. A relaxation had that only if the slab has a gap and its two vacuum levels differ by over 1 eV. The closed cell has the same points in the plane, and its cut was opened by lengthening its third vector, with fewer points along that as it opens, which can move the curve's tail by up to 3% of the work. All values are from plane waves to 600 eV and the PAW datasets Ti_sv_GW and Ge_d_GW. Stresses were corrected for the basis's Pulay stress. Moments, parallel on each face, were tried on any d elements among the atoms that lose bonds. A magnetic state is given if it's over 4 meV lower, so where moments are just setting in, a traction can be too high by a few per cent of the peak. PBEsol, RPBE and r²SCAN+rVV10 repeated the key energies, and the traction at r²SCAN's peak, as single points on its structures, strained to their own lattices, but for r²SCAN+rVV10, which is on r²SCAN's. The other functionals had the starting moments of r²SCAN's magnetic states, and tried no others. Bader's charges are from critic2. Neighbours are listed out to 3.20 Å, or to 1.22 times the nearest one's distance if that is more, and gaps are those on the k-mesh. There is no spin–orbit coupling, zero-point motion or temperature.", "known_errors": "The main method missed its check against published measurements, most of them taken from abstracts or at second hand: Griffith's toughness was off by 64% (1.3 MPa√m) at the median of 12 measured planes of metallic crystals, and too low in 9, as plastic flow adds to the real one, and the order was right in 60% of the pairs whose measurements differ by over 30%. The plane of lowest toughness was one that is seen to cleave most readily in 36 of 47 crystals. In a sample of planes, a finer k-mesh or a thicker slab moved the work by under 1%, but by 3% where a face reconstructs deeply. Single points in a second code, our DFT code, on the same structures gave most works within 2%, and all within about 4%. With dispersion a slab still attracts its images: twice the vacuum raised such functionals' works by up to 0.013 J/m², which is 3% of a layered crystal's. A harder search of the wider cells was then added wherever a wider form competes, except in metallic elements, but such a plane may have a still lower one. The traction is that of the cut of the lowest rigid work, and on the learned potential another cut's peak is over 10% lower in 4% of planes.", "doubts": ["Some of these results are doubtful; see the notes after them."], "rigid_work_of_separation_J_per_m2": {"r2SCAN": 3.3, "PBEsol": 3.62, "RPBE": 2.69, "r2SCAN+rVV10": 3.8}, "relaxed_work_of_separation_J_per_m2": {"r2SCAN": 3.02, "PBEsol": 3.39, "RPBE": 2.46, "r2SCAN+rVV10": 3.52}, "relaxed_work_of_separation_in_a_wider_cell_J_per_m2": {"r2SCAN": 2.81, "PBEsol": 3.3, "RPBE": 2.3, "r2SCAN+rVV10": 3.34}, "agreement_on_the_lowest_work": "The methods span 1.04 J/m², or 35% of their mean size.", "peak_traction_GPa": {"r2SCAN": 23.8, "PBEsol": 24.8, "RPBE": 20.1, "r2SCAN+rVV10": 24.9}, "agreement_on_the_traction": "The methods span 4.8 GPa, or 21% of their mean size.", "opening_at_the_peak_r2SCAN_ang": 0.6, "cut": {"bonds_broken_in_the_cell": "4 Ti–Ge of 2.62 Å, 2 Ge–Ge of 2.63 Å, 4 Ti–Ge of 2.86 Å, 4 Ge–Ge of 2.89 Å", "outermost_atoms": "2 Ge on both faces", "gap_between_its_atomic_planes_ang": 1.0, "bonds_broken_per_nm2": 45.2, "rigid_work_per_broken_bond_r2SCAN_eV": 0.45}, "perfect_crystal_r2SCAN": {"space_group": "Fddd (70)", "conventional_cell_to_which_the_indices_refer": {"a_ang": 8.626, "b_ang": 5.039, "c_ang": 8.742}, "atoms": [{"element": "Ge", "neighbours_ang": "2 Ti at 2.619, 2 Ge at 2.632, 1 Ti at 2.860, 2 Ge at 2.886, 1 Ge at 2.907, 2 Ti at 2.909", "bader_charge_e": -0.62}, {"element": "Ti", "neighbours_ang": "4 Ge at 2.619, 2 Ge at 2.860, 4 Ge at 2.909", "bader_charge_e": 1.23}]}, "rigid_opening_r2SCAN": {"columns": ["opening_ang", "energy_J_per_m2", "traction_GPa"], "rows": ["0 | 0.0 | -0.09", "0.15 | 0.091 | 11.5", "0.3 | 0.319 | 18.9", "0.45 | 0.63 | 22.4", "0.6 | 0.98 | 23.8", "0.8 | 1.451 | 22.7", "1.05 | 1.976 | 19.3", "1.4 | 2.52 | 12.0", "1.9 | 2.925 | 4.92", "2.6 | 3.133 | 1.81", "3.6 | 3.245 | 0.6", "apart | 3.298 | –"]}, "starts_on_the_coarser_mesh_r2SCAN": [{"start": "the rigid cut", "work_J_per_m2": 3.02, "ended": "as the one given"}, {"start": "the rigid cut", "cut": {"bonds_broken_in_the_cell": "6 Ti–Ge of 2.62 Å, 2 Ge–Ge of 2.63 Å, 3 Ti–Ge of 2.86 Å, 2 Ge–Ge of 2.89 Å, 2 Ti–Ge of 2.91 Å, 1 Ge–Ge of 2.91 Å", "outermost_atoms": "1 Ti on the upper face and 1 Ge on the lower", "shape": "the sides interlock by 1.03 Å"}, "work_J_per_m2": 3.24}, {"start": "a shake of the best", "work_J_per_m2": 3.02}, {"start": "the potential's lowest", "cells": 2, "work_J_per_m2": 2.98}, {"start": "the potential's lowest", "cells": 2, "cut": "another, which is stepped", "work_J_per_m2": 2.81, "ended": "as the one given"}], "relaxed_slab_r2SCAN": {"work_function_eV": 4.76, "outermost_atoms_of_either_face": [{"element": "Ge", "depth_ang": 0.0, "moved_outwards_ang": -0.03, "moved_sideways_ang": 0.25, "neighbours_ang": "2 Ge at 2.626, 1 Ti at 2.803, 1 Ti at 2.831, 1 Ti at 2.886", "bader_charge_e": -0.48}, {"element": "Ti", "depth_ang": 1.06, "moved_outwards_ang": -0.06, "moved_sideways_ang": 0.02, "neighbours_ang": "2 Ge at 2.586, 2 Ge at 2.799, 2 Ge at 2.836, 1 Ge at 2.852, 1 Ge at 2.886", "bader_charge_e": 1.24}, {"element": "Ge", "depth_ang": 1.94, "moved_outwards_ang": 0.1, "moved_sideways_ang": 0.01, "neighbours_ang": "1 Ti at 2.585, 2 Ge at 2.626, 1 Ge at 2.660, 1 Ti at 2.677, 1 Ti at 2.841, 1 Ti at 2.852, 1 Ge at 2.903, 1 Ti at 2.917, 1 Ge at 2.935", "bader_charge_e": -0.72}], "structure": {"cell_ang": [[5.039, 0.0, 0.0], [0.0, 6.141, 0.0], [0.0, 0.0, 26.8]], "atoms_ang": ["Ge 4.994 -8.400 6.284", "Ge 3.824 -5.330 6.284", "Ti 2.522 -3.050 7.342", "Ti 6.297 -12.261 7.342", "Ge 5.035 -10.182 8.219", "Ge 3.783 -7.112 8.219", "Ge 7.574 -11.173 9.310", "Ge 6.284 -8.103 9.310", "Ti 5.028 -6.048 10.337", "Ti 8.830 -15.259 10.337", "Ge 7.553 -13.245 11.397", "Ge 6.304 -10.174 11.397", "Ge 10.078 -14.209 12.390", "Ge 8.818 -11.138 12.390", "Ti 7.559 -9.088 13.425", "Ti 11.338 -18.300 13.425", "Ge 10.078 -16.250 14.459", "Ge 8.818 -13.180 14.459", "Ge 12.592 -17.214 15.453", "Ge 11.344 -14.143 15.453", "Ti 10.067 -12.129 16.513", "Ti 13.869 -21.340 16.513", "Ge 12.613 -19.286 17.539", "Ge 11.323 -16.215 17.539", "Ge 15.113 -20.276 18.631", "Ge 13.862 -17.206 18.631", "Ti 12.600 -15.127 19.508", "Ti 16.375 -24.338 19.508", "Ge 15.073 -22.058 20.566", "Ge 13.902 -18.988 20.566"]}}, "slab_in_the_wider_cell_r2SCAN": {"cell": "5.04 × 12.28 Å", "sort": "a stepped cut, which shares the atoms otherwise between the sides", "work_function_eV": {"upper_face": 4.45, "lower_face": 4.48}, "outermost_atoms_of_the_upper_face": [{"element": "Ge", "depth_ang": 0.0, "neighbours_ang": "1 Ge at 2.559, 1 Ti at 2.569, 1 Ti at 2.598, 1 Ti at 2.660, 1 Ti at 2.689", "bader_charge_e": -1.06}, {"element": "Ti", "depth_ang": 0.29, "neighbours_ang": "1 Ge at 2.516, 2 Ge at 2.569, 1 Ge at 2.598, 1 Ge at 2.771, 1 Ti at 2.852, 1 Ti at 3.124", "bader_charge_e": 1.2}, {"element": "Ge", "depth_ang": 0.61, "neighbours_ang": "1 Ge at 2.573, 1 Ge at 2.593, 1 Ge at 2.633, 1 Ti at 2.775, 1 Ti at 2.951", "bader_charge_e": -0.31}, {"element": "Ge", "depth_ang": 0.66, "neighbours_ang": "1 Ge at 2.482, 1 Ge at 2.559, 1 Ge at 2.633, 1 Ti at 2.771, 1 Ti at 2.811, 1 Ti at 2.847, 1 Ti at 2.983", "bader_charge_e": -0.58}, {"element": "Ge", "depth_ang": 0.86, "neighbours_ang": "1 Ge at 2.593, 1 Ge at 2.679, 1 Ti at 2.763, 1 Ge at 2.820, 1 Ti at 2.870, 1 Ti at 2.897", "bader_charge_e": -0.49}], "outermost_atoms_of_the_lower_face": [{"element": "Ge", "depth_ang": 0.0, "neighbours_ang": "1 Ge at 2.465, 1 Ge at 2.481, 1 Ti at 2.787, 1 Ti at 2.991, 1 Ti at 3.045", "bader_charge_e": -0.42}, {"element": "Ge", "depth_ang": 0.13, "neighbours_ang": "1 Ge at 2.481, 1 Ge at 2.630, 1 Ti at 2.749, 1 Ti at 2.856, 1 Ti at 2.976, 1 Ge at 3.117", "bader_charge_e": -0.47}, {"element": "Ge", "depth_ang": 0.36, "neighbours_ang": "2 Ge at 2.626, 1 Ti at 2.714, 1 Ti at 2.794, 1 Ti at 2.881", "bader_charge_e": -0.58}, {"element": "Ti", "depth_ang": 1.34, "neighbours_ang": "1 Ge at 2.530, 1 Ge at 2.550, 1 Ge at 2.714, 1 Ge at 2.729, 1 Ge at 2.794, 1 Ge at 2.882, 1 Ge at 3.053, 1 Ti at 3.130", "bader_charge_e": 1.22}, {"element": "Ti", "depth_ang": 1.35, "neighbours_ang": "1 Ge at 2.597, 1 Ge at 2.638, 1 Ge at 2.730, 1 Ge at 2.787, 1 Ge at 2.836, 1 Ge at 2.856, 1 Ge at 2.878, 1 Ge at 2.991", "bader_charge_e": 1.27}], "structure": {"cell_ang": [[5.039, 0.0, 0.0], [0.0, 12.282, 0.0], [0.0, 0.0, 28.9]], "atoms_ang": ["Ge -0.055 -8.500 6.380", "Ge -1.365 -5.579 6.149", "Ge 0.196 -3.654 6.020", "Ge -3.767 -1.854 9.185", "Ti -2.441 -3.231 7.368", "Ti -1.282 -15.262 10.377", "Ti -2.530 3.249 7.356", "Ti 1.284 -6.152 7.379", "Ge 0.089 -10.277 8.309", "Ge -1.192 -7.099 8.289", "Ge 0.055 -4.030 8.451", "Ge -1.301 -1.041 8.174", "Ge -2.474 -11.153 9.072", "Ge -3.829 -8.134 9.359", "Ge -2.506 -5.068 9.386", "Ge -6.291 -5.001 12.412", "Ti -5.020 -6.035 10.376", "Ti -3.779 -18.300 13.425", "Ti -5.125 0.078 10.322", "Ti -1.261 -9.122 10.375", "Ge -2.567 -13.221 11.346", "Ge -3.738 -10.212 11.336", "Ge -2.519 -7.098 11.410", "Ge -3.773 -3.988 11.399", "Ge -5.053 -14.204 12.381", "Ge -6.304 -11.148 12.384", "Ge -5.019 -8.099 12.404", "Ge -8.818 -8.027 15.461", "Ti -7.559 -9.088 13.425", "Ti -6.306 -21.344 16.492", "Ti -7.559 -2.948 13.425", "Ti -3.779 -12.159 13.425", "Ge -5.039 -16.250 14.459", "Ge -6.299 -13.180 14.459", "Ge -5.039 -10.109 14.459", "Ge -6.299 -7.039 14.459", "Ge -7.559 -17.238 15.461", "Ge -8.818 -14.168 15.461", "Ge -7.559 -11.097 15.461", "Ge -11.360 -11.074 18.368", "Ti -10.069 -12.152 16.471", "Ti -8.937 -24.172 19.521", "Ti -10.067 -5.983 16.525", "Ti -6.293 -15.191 16.512", "Ge -7.528 -19.302 17.554", "Ge -8.861 -16.187 17.584", "Ge -7.618 -13.184 17.617", "Ge -8.837 -10.048 17.485", "Ge -10.088 -20.291 18.538", "Ge -11.353 -17.194 18.606", "Ge -10.168 -14.098 18.659", "Ge -12.801 -13.281 21.499", "Ti -12.577 -15.137 19.607", "Ti -10.267 -26.051 21.205", "Ti -12.553 -9.070 19.525", "Ti -8.800 -18.288 19.531", "Ge -9.934 -21.338 20.884", "Ge -11.305 -19.151 20.636", "Ge -9.943 -16.184 20.574", "Ge -11.378 -11.257 20.843"]}}, "notes_on_the_results": {"doubts": ["r²SCAN gave no elastic constants, so there is no toughness. Its run crashed, or ran out of time or memory."]}, "run_times": ["r²SCAN relaxation of the crystal, in VASP (6 atoms): 1,273 s on 32 vCPUs (AMD EPYC).", "a search of cuts and their faces on the learned potential PET-MAD (30 atoms): 391 s on 16 vCPUs (AMD EPYC).", "r²SCAN relaxation of a slab, in VASP, 11 runs (30 to 60 atoms): 1,852 to 13,066 s each on 32 vCPUs (AMD EPYC, Intel Xeon).", "r²SCAN trial of moments, in VASP, 3 runs (30 to 60 atoms): 1,637 to 11,605 s each on 32 vCPUs (AMD EPYC).", "r²SCAN relaxation of a slab, from a shake, in VASP (30 atoms): 1,538 s on 32 vCPUs (Intel Xeon).", "r²SCAN single point of a slab, in VASP, 6 runs (30 to 60 atoms): 1,281 to 28,531 s each on 32 vCPUs (AMD EPYC, Intel Xeon).", "r²SCAN single point of the closed cell, in VASP (30 atoms): 1,219 s on 32 vCPUs (AMD EPYC).", "r²SCAN single point of a partly opened cut, in VASP, 10 runs (30 atoms): 1,225 to 5,086 s each on 32 vCPUs (AMD EPYC, Intel Xeon).", "PBEsol relaxation of the crystal, in VASP (6 atoms): 205 s on 32 vCPUs (AMD EPYC).", "PBEsol single point of the closed cell, in VASP (30 atoms): 609 s on 32 vCPUs (AMD EPYC).", "PBEsol single point of a slab, in VASP, 4 runs (30 to 60 atoms): 796 to 16,054 s each on 32 vCPUs (AMD EPYC, Intel Xeon).", "PBEsol single point of a partly opened cut, in VASP (30 atoms): 1,371 s on 32 vCPUs (Intel Xeon).", "RPBE relaxation of the crystal, in VASP (6 atoms): 239 s on 32 vCPUs (AMD EPYC).", "RPBE single point of the closed cell, in VASP (30 atoms): 566 s on 32 vCPUs (AMD EPYC).", "RPBE single point of a slab, in VASP, 4 runs (30 to 60 atoms): 1,007 to 8,004 s each on 32 vCPUs (AMD EPYC, Intel Xeon).", "RPBE single point of a partly opened cut, in VASP (30 atoms): 1,106 s on 32 vCPUs (AMD EPYC).", "r²SCAN+rVV10 single point of the closed cell, in VASP (30 atoms): 1,166 s on 32 vCPUs (AMD EPYC).", "r²SCAN+rVV10 single point of a slab, in VASP, 4 runs (30 to 60 atoms): 1,734 to 10,644 s each on 32 vCPUs (AMD EPYC, Intel Xeon).", "r²SCAN+rVV10 single point of a partly opened cut, in VASP (30 atoms): 2,633 s on 32 vCPUs (AMD EPYC).", "a search of faces in a wider cell on the learned potential PET-MAD, 6 runs (60 atoms): 449 to 1,632 s each on 16 vCPUs (AMD EPYC).", "phonons and stiffness of the unstrained crystal, in VASP, with no result as it passed its time limit: 36,004 s on 32 vCPUs (AMD EPYC)."]}